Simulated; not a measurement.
{"formula": "CmIrH6", "space_group": "R-3m", "property": "refractive index and optical absorption", "method": {"name": "r²SCAN by independent particles, moved to HSE06's gap, without excitons, local fields, phonons or spin–orbit coupling", "program": "dft", "known_error": "We have no test on magnets, and in our tests on 54 other crystals with direct gaps over 1.2 eV, it missed the refractive index measured below the gap by 3% on average."}, "notes": ["In a magnet one shift for all transitions is crude, and those within an ion's own shell, which colour many such crystals, are missing. If p, d or f levels of Cm and Ir form a band edge, spin–orbit coupling mixes them, which can brighten a weak or forbidden transition, though not one that parity forbids, and can shrink the spread between polarisations. r²SCAN misplaces the f levels of Cm, so the transitions from or to them are unreliable.", "Spin–orbit coupling, which is left out, narrows the band gap by an estimated 0.22 eV, and may move the onsets by as much.", "The onsets share the error of HSE06's gap. We have no test on such magnets, and in our tests on four magnetic dioxides of actinides HSE06 missed the measured gap by 0.3 eV on average.", "The remaining notes are on the crystal's structure and ground state.", "Nearly all the compounds of Cm from which the hull is built are copies of like elements' compounds, so a missing competing phase is likelier than usual.", "The gap in r²SCAN is typically 20 to 30% too narrow, by our tests.", "With spin–orbit coupling a gap in r²SCAN is usually too narrow, so it needn't be nearer the real one than the gap without.", "r²SCAN can choose the wrong magnetic order, or give one to a crystal that really has none."], "caution": "Some of these results are doubtful; see the notes after them.", "values": {"refractive_index_at_long_wavelengths": 2.58, "electronic_permittivity": 6.66, "refractive_index_at_589_nm": 2.72, "refractive_index_at_589_nm_by_polarisation": {"across c": 2.7, "along c": 2.76}, "birefringence_at_long_wavelengths": 0.046, "birefringence_at_589_nm": 0.059, "abbe_number": 14, "onset_of_direct_absorption_at_1_per_μm_eV": 3.18, "onset_above_band_gap_eV": 0.16, "onset_of_direct_absorption_at_10_per_μm_eV": 3.71, "direct_absorption_at_589_nm_per_μm": 0, "efficiency_of_an_ideal_solar_cell_0.5_μm_thick_by_direct_absorption_percent": 2.8}, "structure": {"cell": {"a": 4.536, "c": 11.808}, "sites": [["Cm", "3a", 0, 0, 0], ["Ir", "3b", 0, 0, 0.5], ["H", "18h", 0.1585, 0.8415, 0.244]], "relaxed_in": "r²SCAN", "starting_structure": "a guess, made by putting other elements into another crystal's structure, with its cell estimated from like compounds, by learned potentials and a fit to DFT's volumes"}, "ground_state": {"method": "r²SCAN", "program": "dft", "energy_above_hull_meV_per_atom": 0, "magnetic_order": "antiferromagnetic"}, "notes_on_the_results": {"notes": ["Every transition is moved up by 0.55 eV, which makes the least direct gap 3.10 eV, as in HSE06. The band gap in HSE06 is 3.02 eV, and without phonons nothing is absorbed between the two.", "The transition across r²SCAN's least direct gap is forbidden or nearly so: its Kane energy 2|p|²/m is under 0.01 eV. The first transition at that point whose mean Kane energy is 1 eV or more lies 1.03 eV higher.", "Some polarisation reaches 1 per μm at 3.14 eV, and at 3.37 eV all of them do, a spread of 0.23 eV. By axis, it is first reached at 3.18 eV across c and 3.16 eV along c.", "Up to 10 eV, the mean ε₂, smoothed by 0.1 eV, has peaks of 8.8 at 5.0 eV and 7.0 at 7.8 eV.", "Sunlight (AM1.5G) offers 1.8 mA/cm² above the band gap of 3.02 eV, of which a film 500 nm thick on a mirror, with no reflection at its front, absorbs 1.1 by direct transitions. With only the radiative loss of a perfect absorber with that gap, a film's efficiency would be 2.8%.", "The order of its spins splits polarisations that the given structure makes alike, so the spread of the onsets is unsure, and the birefringence may owe something to that order."]}, "run_times": {"this_property": ["HSE06 single point with band energies (16 atoms, 75 k-points, bands at 8 k-points, spin-polarised): 3.4 min on 16 vCPUs (AMD EPYC).", "r²SCAN single point with independent-particle optics, 2 runs (16 atoms, 256 k-points, spin-polarised): 16 s (1 k-point for the optics, 57 empty bands) and 9.0 min (71 empty bands, k·p interpolation between the k-points) on 16 vCPUs (Intel Xeon).", "Together these used 3.4 vCPU-hours."]}}